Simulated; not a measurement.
{"formula": "Ni5Ge3", "space_group": "Cmmm", "property": "Bader charges", "method": {"name": "r²SCAN, with Bader's analysis of the density", "program": "our DFT code", "known_error": "In our tests on over 100 crystals, our DFT code's and VASP's mean charges of an element differed by 0.01 e in the median, and by about 0.3 e at most, in perchlorates, where our DFT code's match a calculation with all the electrons."}, "notes": ["Sites are numbered by element in the order of the structure's list, and are given only where an element's atoms differ by 0.05 e or more.", "A Bader charge is not an oxidation state: in a salt it's usually smaller, and in an alloy it also counts how the atoms share the space.", "Our own script averages the atoms' charges, and gives any maximum of the density on a bond between two like atoms of a non-metal or metalloid to those atoms.", "Electrons between the atoms, as in an electride, count as an atom's unless the density has a maximum there."], "structure": {"cell": {"a": 6.434, "b": 7.674, "c": 3.803}, "sites": [["Ni", "2a", 0, 0, 0], ["Ni", "4e", 0.25, 0.25, 0], ["Ni", "4h", 0.2972, 0, 0.5], ["Ge", "2b", 0.5, 0, 0], ["Ge", "4j", 0, 0.2008, 0.5]], "relaxed_in": "r²SCAN", "starting_structure": "a calculated one from the Alexandria database"}, "values": {"mean_charges_e": {"Ni": -0.08, "Ge": 0.14}, "charges_of_unlike_sites_e": {"Ni1": -0.05, "Ni2": -0.07, "Ni3": -0.11, "Ge1": 0.18, "Ge2": 0.12}, "mean_basin_volumes_Å3": {"Ni": 11.0, "Ge": 13.0}}, "ground_state": {"method": "r²SCAN", "program": "our DFT code", "energy_above_hull_meV_per_atom": 92, "magnetic_order": "none"}, "notes_on_the_results": {"notes": ["The remaining notes are on the crystal's structure and ground state.", "The crystal lies 92 meV per atom above another structure of this formula, one from the Materials Project in space group C2/c."]}, "run_times": {"this_property": ["Our DFT code, r²SCAN single point with Bader charges (8 atoms, 896 k-points): 43 s on 4 vCPUs (AMD EPYC)."]}}